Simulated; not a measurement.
{"formula": "Pt3AuZn6", "space_group": "P2_1/m", "property": "electric field gradients and quadrupole couplings", "method": {"name": "r²SCAN", "program": "dft", "known_error": "These runs use's own PAW data, which differ from the ground state's."}, "notes": ["The gradients are for atoms at rest. Vzz is the tensor's principal value of largest size. A coupling is the size of eQVzz/h, for the isotope's tabulated quadrupole moment Q (Stone, IAEA, INDC(NDS)-0833, 2021). A site's number counts its element's sites in the structure's order.", "Spin–orbit coupling is left out, which can move the gradients at and beside Pt and Au. In our tests it moved some heavy elements' by next to nothing, and Bi's in Bi₂Se₃ by over half."], "caution": "Some of these results are doubtful; see the notes after them.", "values": {"sites": {"Pt1": {"Vzz_1e21_V_per_m2": 4.84, "asymmetry": 0.54}, "Pt2": {"Vzz_1e21_V_per_m2": -7.86, "asymmetry": 0.09}, "Pt3": {"Vzz_1e21_V_per_m2": 6.27, "asymmetry": 0.13}, "Au": {"Vzz_1e21_V_per_m2": -9.86, "asymmetry": 0.07, "Vzz_axis": "towards a neighbouring Pt", "isotope": "197Au", "quadrupole_coupling_size_MHz": 130, "highest_NQR_line_MHz": 65.2}, "Zn1": {"Vzz_1e21_V_per_m2": 2.44, "asymmetry": 0.5, "isotope": "67Zn", "quadrupole_coupling_size_MHz": 7.19, "highest_NQR_line_MHz": 2.06}, "Zn2": {"Vzz_1e21_V_per_m2": 2.37, "asymmetry": 0.39, "isotope": "67Zn", "quadrupole_coupling_size_MHz": 6.98, "highest_NQR_line_MHz": 2.04}, "Zn3": {"Vzz_1e21_V_per_m2": 1.58, "asymmetry": 0.11, "isotope": "67Zn", "quadrupole_coupling_size_MHz": 4.66, "highest_NQR_line_MHz": 1.4}, "Zn4": {"Vzz_1e21_V_per_m2": -5.75, "asymmetry": 0.65, "isotope": "67Zn", "quadrupole_coupling_size_MHz": 17.0, "highest_NQR_line_MHz": 4.75}, "Zn5": {"Vzz_1e21_V_per_m2": -2.01, "asymmetry": 0.82, "isotope": "67Zn", "quadrupole_coupling_size_MHz": 5.94, "highest_NQR_line_MHz": 1.62}, "Zn6": {"Vzz_1e21_V_per_m2": 2.67, "asymmetry": 0.22, "isotope": "67Zn", "quadrupole_coupling_size_MHz": 7.89, "highest_NQR_line_MHz": 2.34}}}, "structure": {"cell": {"a": 7.252, "b": 4.48, "c": 9.469, "beta": 109.76}, "sites": [["Pt", "2e", 0.0858, 0.25, 0.2188], ["Pt", "2e", 0.3031, 0.25, 0.022], ["Pt", "2e", 0.671, 0.25, 0.6311], ["Au", "2e", 0.8788, 0.25, 0.4236], ["Zn", "2e", 0.0776, 0.25, 0.7298], ["Zn", "2e", 0.2881, 0.25, 0.5158], ["Zn", "2e", 0.4846, 0.25, 0.3233], ["Zn", "2e", 0.5011, 0.25, 0.835], ["Zn", "2e", 0.6975, 0.25, 0.1288], ["Zn", "2e", 0.8955, 0.25, 0.928]], "relaxed_in": "r²SCAN", "starting_structure": "a calculated one from the Alexandria database"}, "ground_state": {"method": "r²SCAN", "program": "dft", "energy_above_hull_meV_per_atom": 48, "magnetic_order": "none"}, "notes_on_the_results": {"notes": ["By Löwdin's projections in the DFT code, Au's d orbitals hold 9.75 electrons, and dxy + dx²−y² − (dxz + dyz)/2 − dz² is +0.02, with z along the axis of Vzz. These counts move charge from anions to cations, so they compare only between sites with like neighbours, and to about 0.03 electron. A positive imbalance makes Vzz more positive, but uneven p orbitals, which aren't counted, often outweigh it.", "The gradient at Pt1, Pt2 and Pt3 is what is left of large parts that cancel.", "The gradient at Au is less sure than the known error says. Those of linear gold(I) were 11 to 38% too small, and those of square-planar gold(III) up to 1.9 mm/s off, most of all where the measured one is near zero.", "At Pt1, Pt2, Pt3, Zn1, Zn2, Zn3, Zn4, Zn5 and Zn6, a coarser mesh of k-points may change the gradient by up to a quarter, or by 0.04 × 10²¹ V/m² where it is small.", "We haven't compared a gradient at Pt1, Pt2 and Pt3 with measurement, so the known error doesn't cover it.", "Where the asymmetry is near 1, Vzz's sign and axis say little."]}, "run_times": {"this_property": ["r²SCAN single point with electric field gradients (20 atoms, 630 k-points): 72 s on 16 vCPUs (Intel Xeon).", "r²SCAN single point with electric field gradients on a coarser k-mesh as a check (20 atoms, 320 k-points): 49 s on 4 vCPUs (Intel Xeon).", "r²SCAN single point (20 atoms, 320 k-points): 45 s on 16 vCPUs (Intel Xeon).", "Together these used 34 vCPU-minutes."]}}